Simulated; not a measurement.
{"formula": "CsBiSn2Br8", "space_group": "P-1", "property": "Mössbauer parameters", "of": {"nucleus": "119Sn"}, "method": {"name": "r²SCAN+rVV10", "program": "dft", "known_error": "In our tests its isomer shifts missed 27 measured ones by 0.12 mm/s on average, and its splittings were typically a quarter off, and too large for tin(II)."}, "notes": ["The parameters are for atoms at rest. Velocities are for the γ ray of 23.87 keV. The splitting has the sign of eQVzz, for the excited level's tabulated quadrupole moment Q of −132 mb (Stone, IAEA, INDC(NDS)-0833, 2021).", "The isomer shift is against CaSnO₃ or SnO₂, from the density at the nucleus by a straight line that is fitted to the measured shifts of 27 sites. How well it ranks similar crystals hasn't been tested.", "Spin–orbit coupling is left out, which can move the gradients at and beside Bi and Sn. In our tests it moved some heavy elements' by next to nothing, and Bi's in Bi₂Se₃ by over half.", "The remaining notes are on the crystal's structure and ground state.", "Without spin–orbit coupling, the gap in r²SCAN+rVV10 of a compound of Pb, Bi or Po can be far wider than the real one, as it is in PbTe and Bi₂Te₃.", "With spin–orbit coupling a gap in r²SCAN+rVV10 is usually too narrow, so it needn't be nearer the real one than the gap without."], "caution": "The crystal's structure or ground state is in some doubt; see the notes after the results.", "values": {"sites": {"Sn": {"isomer_shift_mm_per_s": 3.81, "quadrupole_splitting_mm_per_s": 1.04, "Vzz_1e21_V_per_m2": -12.2, "asymmetry": 0.36, "Vzz_axis": "at 21° to its shortest bond (to Br)"}}}, "structure": {"cell": {"a": 6.722, "b": 6.849, "c": 9.77, "alpha": 80.09, "beta": 81.2, "gamma": 89.91}, "sites": [["Cs", "1a", 0, 0, 0], ["Bi", "1b", 0, 0, 0.5], ["Sn", "2i", 0.4986, 0.5277, 0.2424], ["Br", "2i", 0.2425, 0.3587, 0.4855], ["Br", "2i", 0.2496, 0.8302, 0.6973], ["Br", "2i", 0.2819, 0.8946, 0.2766], ["Br", "2i", 0.2294, 0.452, 0.0818]], "relaxed_in": "r²SCAN+rVV10", "starting_structure": "a calculated one from the Alexandria database"}, "ground_state": {"method": "r²SCAN+rVV10", "program": "dft", "energy_above_hull_meV_per_atom": 73, "magnetic_order": "none"}, "notes_on_the_results": {"notes": ["By Löwdin's projections, Sn's valence shell holds 1.90 s and 1.49 p electrons, of which the p orbital along the axis of Vzz holds 0.56 electrons, and the two across it 0.47 each on average. These counts move charge from anions to cations, so they compare only between sites with like neighbours, and to about 0.03 electron. In our tests an imbalance of under 0.2 electron followed the gradient poorly. In a few test crystals an s electron was worth about +3.6 mm/s of shift, and a p electron −0.4.", "The remaining notes are on the crystal's structure and ground state.", "The crystal's relaxation moved far from the starting structure."]}, "run_times": {"this_property": ["r²SCAN+rVV10 single point with electric field gradients (12 atoms, 96 k-points): 20 s on 16 vCPUs (Intel Xeon).", "r²SCAN+rVV10 single point (12 atoms, 96 k-points): 17 s on 16 vCPUs (Intel Xeon).", "Together these used 9.9 vCPU-minutes."]}}